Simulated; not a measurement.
{"material": "amorphous SiO₂/largely crystalline HfO₂ with an oxide layer of 75% Li and 25% Na", "family": "dipole layers between amorphous silica and largely crystalline hafnia", "design": {"dopant": "Li", "codopant": "Na", "share": 25}, "added_cations_1e14_per_cm2": {"Li": 5.44, "Na": 1.81}, "method": "Learned potentials made this structure. NEP89 quenched the two films, and PET-MAD relaxed them, and then, with every mass set to 25 u, melted the middle of the stack at 5000 K, held it at 3200 K for 4.5 ps, cooled it to 1400 K in 9 ps and then to 100 K, and relaxed it. r²SCAN at 500 eV (PAW, Γ point, dipole correction) then relaxed it for up to 12 steps, towards 0.12 eV/Å. Atoms tagged 0 stayed where the potentials put them, and those tagged 2 moved as one body. The undoped stacks' and crystalline oxides' values were calculated beforehand in the DFT code, with the same PAW files. A threshold shift is the vacuum step of a blank, which is the same stack with a layer of HfO₂, less this stack's.", "check_against_measurements": "This method missed its check: for six elements, differences between mean shifts were 0.32 V off, where 0.25 was allowed and predicting no change gives 0.44. That supports a large change's direction, and not its size. The other quantities are unchecked. No measured shift was compared for Li. No measured shift was compared for Na.", "limits": "There is no silicon channel, gate metal or fixed charge, and the layer was put at the interface by hand. The potentials have no explicit long-range electrostatics. PET-MAD's energies favour large dipoles more than r²SCAN's do, so it probably exaggerates differences between layers. The slab's free faces can set its gap. The melt's height is fixed by an assumed volume for each oxide, which the added thickness mostly repeats.", "note": "This is one small glass. Its step scatters from glass to glass by 0.6 to 1.2 V, depending on the layer, so only the mean of many is a prediction. A state's shares are as the DFT code divides it among the atoms, and another division would give other shares.", "zero_of_the_shifts": "The blank only adds HfO₂ to HfO₂, which should shift nothing, yet its vacuum step lies 0.26 ± 0.05 V from that of the stack with no layer, for an unknown cause. So the zero of these shifts is unsure by about that much, and those from the blank were mostly more negative than the measured ones.", "threshold_shift_of_all_cells_V": {"mean": -1.028, "standard_error": 0.078, "cells": 127, "mean_from_the_stack_with_no_layer": -0.762}, "r2SCAN": {"vacuum_step_hafnia_less_silica_eV": -0.058, "slab_gap_eV": 3.944, "highest_filled_state_shares": {"Si": 0.05, "O": 0.93, "Hf": 0.01, "Li": 0.01, "Na": 0.0}, "lowest_empty_state_shares": {"Si": 0.23, "O": 0.69, "Hf": 0.0, "Li": 0.07, "Na": 0.01}, "threshold_shift_V": -0.903, "largest_force_left_eV_per_angstrom": 0.3, "dopants": {"Li": {"effective_coordination_number": 2.68, "oxygen_bond_angstrom": 1.935, "share_of_its_oxygens_on_Si": 0.69, "share_of_its_oxygens_on_Hf": 0.46}, "Na": {"effective_coordination_number": 3.69, "oxygen_bond_angstrom": 2.362, "share_of_its_oxygens_on_Si": 0.57, "share_of_its_oxygens_on_Hf": 0.71}}, "Si_O_Si_bridges": 43, "oxygens_on_one_Si": 10, "O_O_bonds": 0}, "structure_from_the_learned_potentials": {"cell_angstrom": [10.5, 10.5, 28.0], "elements": "Si O Si O O Si Si O Si O O O O Si O Si O O O O Si O Si O O Si Si Si O O O O Si O O Si O O O Si O O O Si O Si O O O O O O O Si Si O O O O O O O Si Si Si O Si O O Si O O Hf Hf Hf Hf Hf O O O Hf Hf O Hf Hf O O O O O O Hf O O O O O O Hf Hf O Hf O O O O O O Hf O O O Hf O Hf O Hf Hf O O O O O Hf O Hf O O O O O Hf Hf O Hf Hf O O O O O O O O O Li Li Li Li O Li Na Li Na O O", "tags": "111100101001000000000101111000010101001010100010101100110001111111110011222122222111221121121212111112121112121222121121221212121221122121112122111111111111", "positions_angstrom": [[7.384, 4.812, 9.336], [5.248, 2.252, 12.012], [2.559, 9.803, 14.27], [1.878, 9.505, 12.791], [0.617, 8.298, 5.957], [5.634, 7.336, 8.637], [5.77, 3.788, 11.928], [6.863, 6.361, 9.087], [0.469, 8.983, 12.199], [8.092, 10.269, 8.033], [0.619, 5.64, 6.092], [5.077, 8.2, 9.87], [3.835, 1.949, 5.466], [0.667, 4.243, 6.922], [4.625, 6.351, 7.811], [8.202, 0.136, 6.438], [4.425, 3.103, 7.708], [7.179, 9.641, 5.627], [0.771, 4.534, 8.521], [8.822, 2.155, 8.667], [4.677, 1.736, 8.546], [6.492, 4.016, 10.476], [8.435, 2.931, 7.3], [2.697, 9.486, 9.822], [9.603, 2.38, 11.78], [3.439, 5.992, 11.528], [3.918, 1.401, 11.475], [1.352, 7.004, 6.553], [7.817, 1.752, 6.316], [5.42, 7.312, 5.465], [9.778, 3.491, 6.6], [0.421, 8.697, 10.567], [3.579, 0.453, 6.109], [8.845, 8.595, 15.268], [2.006, 3.444, 6.49], [3.922, 8.928, 10.752], [9.753, 10.49, 5.958], [1.272, 7.04, 8.186], [3.582, 7.615, 11.688], [5.799, 8.831, 6.031], [4.454, 10.275, 11.516], [2.869, 7.014, 6.004], [2.668, 1.797, 12.3], [7.788, 0.97, 9.081], [6.238, 1.427, 8.87], [0.658, 9.84, 6.454], [8.834, 4.951, 9.922], [2.009, 0.063, 5.9], [0.502, 6.015, 10.679], [0.725, 9.852, 8.063], [8.255, 0.484, 10.544], [9.865, 10.159, 12.441], [3.978, 0.544, 7.687], [3.627, 3.347, 6.312], [0.668, 5.955, 12.352], [0.474, 0.7, 10.262], [5.976, 8.555, 7.624], [4.214, 4.76, 5.713], [7.401, 4.099, 7.823], [2.25, 5.62, 12.566], [0.196, 7.487, 12.788], [3.835, 1.822, 9.902], [7.105, 3.25, 14.824], [1.419, 5.831, 9.33], [9.687, 0.881, 11.323], [4.666, 5.014, 11.942], [1.121, 9.852, 9.622], [10.373, 4.948, 13.248], [4.566, 9.791, 5.548], [4.319, 6.324, 6.208], [1.644, 0.351, 15.143], [2.91, 5.683, 9.978], [6.81, 4.472, 21.003], [9.398, 2.719, 22.102], [4.147, 9.721, 22.094], [2.446, 4.174, 17.038], [9.4, 9.718, 22.099], [8.251, 0.972, 22.527], [5.401, 6.22, 20.519], [2.68, 6.221, 20.714], [1.564, 4.472, 21.006], [5.534, 6.252, 18.411], [2.682, 8.335, 14.982], [10.355, 2.815, 18.399], [9.397, 6.218, 22.101], [5.442, 4.475, 22.478], [9.349, 4.63, 18.692], [1.381, 4.412, 18.88], [0.191, 7.974, 22.468], [4.225, 7.708, 18.013], [6.383, 0.977, 18.799], [1.564, 7.972, 20.998], [0.731, 8.984, 16.716], [8.25, 4.472, 22.53], [3.987, 0.078, 14.449], [0.19, 4.467, 22.476], [6.684, 3.846, 13.306], [0.796, 1.0, 18.767], [2.504, 8.132, 16.968], [3.316, 1.218, 16.099], [3.294, 2.422, 17.903], [6.813, 7.967, 21.0], [1.745, 6.161, 16.869], [2.677, 2.724, 20.718], [5.288, 1.411, 16.68], [4.255, 4.774, 17.85], [6.859, 6.359, 16.907], [0.152, 2.714, 20.52], [5.235, 2.879, 18.157], [7.932, 6.218, 20.708], [6.564, 8.04, 18.93], [5.398, 2.73, 20.518], [6.814, 0.972, 21.0], [2.677, 9.722, 20.706], [0.017, 9.616, 18.429], [5.44, 0.973, 22.467], [7.366, 0.925, 16.829], [5.234, 9.586, 18.324], [8.251, 7.965, 22.527], [8.507, 2.489, 17.538], [7.926, 2.723, 20.713], [3.0, 7.975, 22.525], [8.914, 10.26, 17.394], [4.148, 2.723, 22.104], [1.439, 7.96, 18.9], [1.561, 0.971, 21.0], [9.358, 7.891, 18.555], [3.0, 0.97, 22.525], [2.998, 3.116, 15.388], [0.149, 9.723, 20.514], [5.441, 7.972, 22.471], [8.105, 8.084, 16.908], [8.06, 4.655, 17.099], [3.0, 4.475, 22.535], [4.149, 6.222, 22.104], [0.128, 6.233, 18.343], [5.4, 9.717, 20.511], [6.493, 9.503, 16.778], [8.501, 4.016, 15.123], [6.621, 4.424, 18.809], [0.156, 6.217, 20.521], [0.599, 3.363, 16.648], [0.191, 0.967, 22.474], [7.923, 9.719, 20.718], [6.312, 3.666, 16.218], [9.278, 6.705, 10.122], [9.027, 3.763, 12.838], [10.321, 4.164, 15.062], [2.413, 3.018, 13.575], [7.316, 1.63, 14.863], [10.196, 9.982, 15.478], [5.983, 0.31, 13.502], [9.858, 3.41, 10.173], [0.071, 7.184, 15.044], [3.433, 10.018, 17.424], [9.42, 6.154, 16.674]]}, "structure_after_r2SCAN": {"cell_angstrom": [10.5, 10.5, 28.0], "elements": "Si O Si O O Si Si O Si O O O O Si O Si O O O O Si O Si O O Si Si Si O O O O Si O O Si O O O Si O O O Si O Si O O O O O O O Si Si O O O O O O O Si Si Si O Si O O Si O O Hf Hf Hf Hf Hf O O O Hf Hf O Hf Hf O O O O O O Hf O O O O O O Hf Hf O Hf O O O O O O Hf O O O Hf O Hf O Hf Hf O O O O O Hf O Hf O O O O O Hf Hf O Hf Hf O O O O O O O O O Li Li Li Li O Li Na Li Na O O", "tags": "111100101001000000000101111000010101001010100010101100110001111111110011222122222111221121121212111112121112121222121121221212121221122121112122111111111111", "positions_angstrom": [[7.176, 4.736, 9.336], [4.91, 2.369, 12.014], [2.129, 10.041, 14.033], [1.688, 9.514, 12.525], [0.617, 8.298, 5.957], [5.634, 7.336, 8.637], [5.454, 3.845, 11.734], [6.863, 6.361, 9.087], [0.26, 8.955, 12.078], [8.092, 10.269, 8.033], [0.619, 5.64, 6.092], [5.013, 8.175, 9.861], [3.835, 1.949, 5.466], [0.667, 4.243, 6.922], [4.625, 6.351, 7.811], [8.202, 0.136, 6.438], [4.425, 3.103, 7.708], [7.179, 9.641, 5.627], [0.771, 4.534, 8.521], [8.822, 2.155, 8.667], [4.677, 1.736, 8.546], [5.982, 4.025, 10.186], [8.435, 2.931, 7.3], [2.61, 9.417, 9.797], [9.647, 2.368, 11.836], [3.229, 6.085, 11.587], [3.723, 1.384, 11.438], [1.352, 7.004, 6.553], [7.817, 1.752, 6.316], [5.42, 7.312, 5.465], [9.778, 3.491, 6.6], [0.243, 8.666, 10.46], [3.579, 0.453, 6.109], [7.608, 8.939, 14.948], [2.006, 3.444, 6.49], [3.852, 8.934, 10.745], [9.753, 10.49, 5.958], [1.272, 7.04, 8.186], [3.521, 7.673, 11.736], [5.799, 8.831, 6.031], [4.352, 10.293, 11.487], [2.869, 7.014, 6.004], [2.35, 1.673, 12.076], [7.788, 0.97, 9.081], [6.238, 1.427, 8.87], [0.658, 9.84, 6.454], [8.508, 4.702, 10.202], [2.009, 0.063, 5.9], [0.262, 6.01, 10.587], [0.725, 9.852, 8.063], [8.165, 0.547, 10.57], [9.664, 10.113, 12.412], [3.978, 0.544, 7.687], [3.627, 3.347, 6.312], [0.391, 5.984, 12.281], [0.352, 0.66, 10.246], [5.976, 8.555, 7.624], [4.214, 4.76, 5.713], [7.401, 4.099, 7.823], [1.971, 5.781, 12.552], [-0.134, 7.507, 12.695], [3.774, 1.801, 9.852], [6.677, 3.518, 14.459], [1.308, 5.871, 9.338], [9.606, 0.876, 11.335], [4.442, 5.106, 11.958], [1.047, 9.827, 9.626], [9.978, 4.96, 13.012], [4.566, 9.791, 5.548], [4.319, 6.324, 6.208], [1.089, 0.686, 14.589], [2.758, 5.772, 10.029], [5.735, 4.819, 20.744], [8.323, 3.066, 21.843], [3.072, 10.068, 21.836], [1.436, 4.479, 16.744], [8.325, 10.065, 21.84], [7.176, 1.319, 22.268], [4.326, 6.567, 20.26], [1.604, 6.568, 20.455], [0.489, 4.819, 20.747], [4.483, 6.57, 18.133], [2.054, 8.627, 14.841], [9.332, 3.17, 18.16], [8.322, 6.564, 21.842], [4.366, 4.822, 22.219], [8.329, 5.002, 18.371], [0.354, 4.763, 18.609], [-0.884, 8.321, 22.209], [3.174, 8.05, 17.808], [5.293, 1.304, 18.58], [0.489, 8.319, 20.739], [-0.236, 9.416, 16.355], [7.174, 4.819, 22.271], [3.521, 0.305, 14.357], [-0.885, 4.814, 22.217], [6.661, 3.95, 12.827], [-0.226, 1.346, 18.551], [1.489, 8.454, 16.715], [2.555, 1.601, 15.813], [2.282, 2.729, 17.638], [5.738, 8.314, 20.741], [0.701, 6.5, 16.592], [1.602, 3.071, 20.459], [4.448, 2.079, 16.419], [3.255, 5.079, 17.528], [5.796, 6.726, 16.647], [-0.923, 3.061, 20.261], [4.157, 3.203, 18.085], [6.856, 6.565, 20.449], [5.555, 8.368, 18.652], [4.323, 3.077, 20.26], [5.739, 1.319, 20.741], [1.602, 10.069, 20.448], [-0.964, 9.983, 18.131], [4.365, 1.32, 22.208], [6.408, 1.329, 16.628], [4.212, 9.895, 18.098], [7.176, 8.312, 22.268], [7.466, 2.863, 17.357], [6.851, 3.07, 20.454], [1.925, 8.322, 22.266], [7.888, 10.573, 17.16], [3.072, 3.07, 21.845], [0.405, 8.338, 18.619], [0.486, 1.318, 20.741], [8.358, 8.279, 18.315], [1.925, 1.317, 22.267], [1.938, 3.391, 15.094], [-0.926, 10.07, 20.255], [4.366, 8.319, 22.212], [7.049, 8.442, 16.722], [7.06, 5.036, 16.735], [1.925, 4.822, 22.276], [3.074, 6.569, 21.845], [-0.909, 6.591, 18.078], [4.325, 10.064, 20.252], [5.446, 9.916, 16.528], [7.995, 4.299, 14.989], [5.565, 4.75, 18.526], [-0.919, 6.564, 20.262], [-0.331, 3.537, 16.438], [-0.884, 1.314, 22.215], [6.848, 10.066, 20.459], [5.611, 4.193, 15.458], [8.931, 6.516, 10.187], [8.605, 3.957, 12.174], [9.743, 4.004, 14.679], [1.236, 2.377, 13.307], [6.738, 1.89, 14.684], [9.096, 10.156, 15.023], [5.696, -0.36, 13.972], [9.886, 3.364, 10.158], [-1.223, 7.314, 14.666], [2.494, 10.415, 17.148], [8.327, 6.626, 16.451]]}, "run_times": ["melt and quench of 2 cells with the learned potential PET-MAD, 64 runs (156 atoms): 2,222 to 4,991 s each on 4 vCPUs (AMD EPYC, Intel Xeon).", "r²SCAN relaxation, 127 runs (156 atoms): 95 to 758 s each on 16 vCPUs (AMD EPYC, Intel Xeon).", "HSE06 single point, 4 runs (156 atoms): 324 to 595 s each on 16 vCPUs (AMD EPYC, Intel Xeon)."]}